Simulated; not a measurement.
{"formula": "AgGeBO4", "space_group": "I-4", "property": "piezoelectric response", "method": {"name": "r²SCAN, from the Berry phases and stresses of strained cells, the Born charges and the vibrations at Γ, at 0 K", "program": "dft", "known_error": "In our tests of r²SCAN on three crystals like wurtzite, d₃₃ was 2 to 20% from the measured one, and a soft crystal's coefficients, or those whose electrons' and atoms' parts largely cancel, can be much further off."}, "notes": ["The coefficients are the independent ones of one domain, in Voigt's notation, with x along a and y in the plane of a and b. e is for a held strain, and d for a free crystal. Both change sign in the inverted crystal.", "The remaining notes are on the crystal's structure and ground state.", "r²SCAN puts Cu's and Ag's filled d levels too high, so such a compound's gap is typically 0.8 to 1.5 eV too narrow, and can close."], "caution": "Some of these results are doubtful; see the notes after them.", "structure": {"cell": {"a": 4.872, "c": 7.034}, "sites": [["Ag", "2a", 0, 0, 0], ["Ge", "2b", 0, 0, 0.5], ["B", "2c", 0, 0.5, 0.25], ["O", "8g", 0.1214, 0.2767, 0.3646]], "relaxed_in": "r²SCAN", "starting_structure": "a calculated one from the Open Quantum Materials Database"}, "values": {"largest_longitudinal_e_C_per_m2": 0.17, "largest_longitudinal_d_pC_per_N": 1.9, "largest_shear_d_pC_per_N": 10.0, "size_of_hydrostatic_d_pC_per_N": 0.0, "largest_longitudinal_g_mV_m_per_N": 27.8, "largest_thickness_coupling_k2_percent": 0.3, "largest_shear_thickness_coupling_k2_percent": 1.9, "largest_clamped_film_e31f_C_per_m2": 0.51, "largest_harvesting_figure_GPa": 3.9, "e_C_per_m2": {"e14": 0.02, "e15": -0.15, "e31": 0.2, "e36": -0.47}, "d_pC_per_N": {"d14": 0.7, "d15": -4.4, "d31": 1.7, "d36": -9.4}, "elastic_constants_GPa": {"C11": 200, "C12": 81.3, "C13": 103, "C33": 162, "C44": 34.3, "C66": 49.3, "C16": -0.7}}, "ground_state": {"method": "r²SCAN", "program": "dft", "energy_above_hull_meV_per_atom": 47, "magnetic_order": "none"}, "notes_on_the_results": {"notes": ["The longitudinal e is largest in size along (x, y, z) = (0.64, 0.51, 0.58), at −0.17 C/m². Of that, +0.44 comes from the electrons with the atoms held, and −0.61 from the atoms' shifts.", "A plate's most nearly longitudinal thickness vibration has a coupling k² of up to 0.3%, with the plate's normal along (x, y, z) = (0.61, 0.51, 0.60). Along it, the static permittivity with the cell held is 7.4, and the stiffness against stretching is 178 GPa. A shear thickness vibration's k² is up to 1.9%, with the normal along (x, y, z) = (−0.02, 0.69, 0.73). Its motion is along (x, y, z) = (0.99, 0.13, −0.11), with an e of 0.23 C/m² in size and a stiffness at zero field of 41.4 GPa. The static permittivity along that normal is 7.4.", "In a film that its substrate holds in the plane, the transverse coefficient e₃₁,f, which is the charge on its faces for a stretch in the plane, is up to 0.51 C/m² in size, with the film's normal along c. With that normal, e₃₁,f is −0.51 C/m² for a stretch along (x, y, z) = (0.55, 0.84, 0.00), against +0.51 for one across that. Of the −0.51, +0.39 comes from the electrons with the atoms held, and −0.90 from the atoms' shifts, to which the vibration at 349 cm⁻¹ (65% O and 35% Ge, by kinetic energy) gives −0.50. The harvesting figure e₃₁,f²/ε is up to 3.9 GPa, with the normal along c, where the film's relative permittivity is 7.4.", "In size, the largest longitudinal d is 1.9 pC/N, along (x, y, z) = (0.72, 0.38, 0.58). The largest voltage coefficient g of a plate with electrodes on its faces, which is d over the free crystal's permittivity, both along its normal, is 27.8 mV m/N, along (x, y, z) = (0.73, 0.39, 0.57). The largest shear coefficient of any cut is 10.0 pC/N in size, with the field along c, and the shear in the plane normal to the field. The crystal isn't polar, so an equal pressure on all sides gives no polarisation.", "The electrons' and the atoms' parts largely cancel, so e and the figures that follow from it are rough."]}, "run_times": {"this_property": ["r²SCAN DFPT Γ-point phonons, permittivity and Born charges with their ground state (7 atoms, 6×6×6 k-mesh, further k-points of its own for the field's response): 24 s on 16 vCPUs (Intel Xeon).", "r²SCAN single point with Berry-phase polarisation, 5 runs (7 atoms, 5×5×5 k-mesh): 5 to 19 s each on 4 vCPUs, summing to 43 s.", "Together these used 9.3 vCPU-minutes."]}}